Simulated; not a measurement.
{"material": "amorphous Nb₅₁Ta₃₇La₁₂ oxide", "family": "optical oxide films and glasses", "design": {"base": "Nb", "second": "Ta", "second_percent": 37, "third": "La", "third_percent": 12, "fourth": null, "fourth_percent": 0}, "nominal_atomic_percent": {"La": 3.55, "Nb": 15.09, "O": 70.41, "Ta": 10.95}, "method": "One cell of this glass, which learned potentials quenched from the melt and DFT then relaxed. One cell's values scatter about the glass's. Springs kept the hot anions from pairing. So fast a quench leaves more disorder than a real glass has, and the composition may really crystallise or unmix. VASP then calculated the cells in r²SCAN+rVV10 at one k-point, without spin. A cell counts as relaxed if no force is over 0.15 eV/Å. A learned potential proposes how the ions follow a strain or a field, and directions in which it slides are pinned. That can leave one cell's modulus a fifth too high. The moduli are Voigt's averages, an upper bound. Neighbours are counted within 1.32 times the cation's usual distance to its three nearest anions, and their means are over the cations. The mean bond length averages each kind of bond's median. The formation energy is from the elements' crystals and molecules, whose runs had their own cutoff and k-meshes, with no correction. The electrons' responses are plain r²SCAN's. The spectrum is of independent electrons on a finer mesh, with the empty bands raised by HSE06's shift. Tauc's line is fitted where α is 30,000 to 200,000 per cm, and no gap is given where it ends well below the cells' lowest transitions. The index is at 633 nm, from ε∞ in a finite field, with that spectrum's dispersion.", "check_against_measurements": {"summary": "Against measurements on dense films and bulk glasses of oxides and oxynitrides, this method's mean error, and its root-mean-square error in a change, were: density 1% low and 5% (45 cases); Young's modulus 18% low and 21% (29 cases); index 1% high and 3% (34 cases); dielectric constant κ 3% low and 37% (76 cases); Tauc gap 13% low and 23% (31 cases, and 1 with no value). Over amorphous materials of all sorts, they were 1% high and 2% for 50 bond lengths, and 1% high and 13% for 53 coordination numbers. No formation energy or thermal conductivity was compared.", "properties": {"density": {"bar": "met", "least_change_taken_as_resolved": "12%"}, "Young's modulus": {"bar": "missed, with an error in a change of 21% (23% among films), against a bar of 11% and 64% for predicting no change", "least_change_taken_as_resolved": "26%"}, "refractive index": {"bar": "missed, with an error in a change of 4.1% among films, against a bar of 3.5% and 19% for predicting no change", "least_change_taken_as_resolved": "7%"}, "dielectric constant κ": {"bar": "missed, with an error in a change of 37% (45% among films), against a bar of 15% and 90% for predicting no change", "least_change_taken_as_resolved": "57%"}, "Tauc gap": {"bar": "missed, with an error in a change of 23%, against a bar of 9% and 39% for predicting no change", "least_change_taken_as_resolved": "26%"}, "mean bond length": {"bar": "missed, with an error in a change of 2.7% among films, against a bar of 2% and 22% for predicting no change", "least_change_taken_as_resolved": "4%"}, "mean coordination number": {"bar": "missed, with an error in a change of 13% (15% among films), against a bar of 10% and 69% for predicting no change", "least_change_taken_as_resolved": "17%"}}}, "atoms_in_the_cell": {"La": 4, "Nb": 15, "O": 71, "Ta": 11}, "density_g_per_cm3": 5.778, "youngs_modulus_gpa": 61.201, "mean_coordination": 5.867, "mean_bond_length_angstrom": 2.068, "formation_energy_ev_per_atom": -3.039, "static_dielectric_constant": 23.89, "refractive_index": 2.129, "tauc_gap_ev": 4.291, "bulk_modulus_gpa": 57.658, "shear_modulus_gpa": 23.128, "electronic_dielectric_constant": 4.325, "hse06_gap_between_levels_at_gamma_ev": 4.468, "failures": [], "structure_from_the_learned_potential": {"cubic_cell_side_angstrom": 11.383, "positions_angstrom": {"La": [[3.2, 1.323, 7.292], [8.267, 5.166, 8.555], [10.643, 2.219, 6.385], [6.689, 7.591, 11.189]], "Nb": [[8.769, 9.652, 8.609], [11.15, 5.654, 4.448], [1.835, 6.036, 11.055], [5.287, 1.114, 1.94], [3.491, 8.156, 2.07], [1.105, 2.921, 2.678], [4.262, 4.881, 2.368], [7.078, 11.171, 6.078], [9.27, 2.734, 0.792], [0.067, 3.201, 9.481], [5.722, 2.877, 4.705], [9.354, 7.845, 6.216], [7.915, 5.673, 2.445], [2.796, 4.442, 5.556], [4.599, 5.676, 8.617]], "O": [[8.65, 0.664, 5.111], [3.16, 9.46, 3.393], [8.485, 2.923, 7.583], [3.229, 6.327, 9.88], [9.89, 3.665, 10.439], [0.568, 9.958, 4.107], [4.689, 7.763, 8.252], [11.018, 3.083, 1.475], [4.984, 8.449, 1.099], [0.64, 1.503, 10.613], [2.23, 0.008, 5.463], [4.747, 4.872, 4.599], [2.575, 8.782, 6.326], [1.735, 11.072, 1.67], [6.203, 1.434, 6.07], [8.102, 4.057, 1.309], [4.138, 0.179, 0.791], [11.299, 3.785, 4.187], [6.165, 1.121, 9.087], [6.843, 10.441, 4.421], [1.518, 5.788, 5.19], [1.72, 3.124, 6.176], [10.92, 4.014, 7.939], [9.364, 8.253, 4.352], [6.703, 11.29, 1.836], [0.457, 7.19, 10.249], [5.291, 10.319, 6.778], [6.606, 1.632, 3.534], [8.464, 7.07, 1.406], [8.119, 0.077, 7.935], [1.347, 4.372, 10.232], [8.977, 6.518, 10.412], [3.113, 5.028, 0.935], [5.602, 2.392, 0.52], [6.966, 6.557, 3.806], [5.885, 5.491, 1.659], [3.759, 6.635, 3.064], [2.491, 4.056, 3.438], [2.181, 7.625, 0.896], [3.93, 0.715, 3.358], [8.188, 9.419, 6.63], [1.825, 10.642, 7.95], [0.138, 7.185, 3.364], [11.086, 11.273, 6.928], [5.181, 7.507, 5.52], [10.165, 1.484, 8.855], [9.437, 5.38, 3.373], [3.555, 1.491, 10.024], [6.163, 6.003, 9.672], [1.119, 1.808, 8.219], [7.106, 4.102, 4.973], [3.399, 5.397, 7.079], [1.622, 10.704, 10.379], [10.228, 6.045, 5.991], [9.374, 7.89, 8.194], [4.123, 2.784, 5.744], [10.341, 10.257, 9.449], [9.006, 1.581, 2.295], [5.965, 5.176, 7.247], [4.89, 3.086, 2.857], [9.367, 10.306, 2.811], [0.972, 1.357, 3.609], [4.393, 3.83, 9.12], [10.68, 8.61, 1.236], [7.832, 6.618, 6.416], [7.071, 3.345, 9.7], [8.538, 1.477, 10.94], [7.535, 9.314, 9.858], [11.144, 8.604, 6.363], [0.009, 5.724, 0.881], [2.221, 2.268, 1.284]], "Ta": [[2.311, 11.191, 3.476], [10.429, 7.052, 0.107], [2.355, 0.694, 0.073], [4.386, 8.673, 6.707], [6.301, 5.904, 5.478], [5.316, 2.452, 10.058], [8.104, 0.224, 3.271], [8.153, 1.762, 9.017], [10.672, 8.913, 3.121], [1.009, 10.033, 6.268], [0.403, 0.127, 9.077]]}}, "structure_relaxed_by_dft": {"cubic_cell_side_angstrom": 11.341, "positions_angstrom": {"La": [[3.229, 1.311, 7.288], [8.285, 5.165, 8.417], [10.595, 2.192, 6.336], [6.641, 7.498, 11.137]], "Nb": [[8.739, 9.595, 8.605], [11.065, 5.633, 4.487], [1.822, 6.056, 10.989], [5.279, 1.112, 1.942], [3.483, 8.161, 2.085], [1.083, 2.906, 2.68], [4.22, 4.855, 2.34], [7.049, 11.176, 6.092], [9.232, 2.707, 0.781], [0.091, 3.191, 9.431], [5.721, 2.909, 4.685], [9.286, 7.847, 6.157], [7.868, 5.614, 2.456], [2.763, 4.427, 5.513], [4.586, 5.646, 8.541]], "O": [[8.63, 0.685, 5.12], [3.176, 9.427, 3.461], [8.464, 2.908, 7.519], [3.269, 6.301, 9.846], [9.861, 3.63, 10.41], [0.601, 9.921, 4.125], [4.722, 7.73, 8.202], [10.974, 3.105, 1.493], [4.994, 8.418, 1.14], [0.639, 1.479, 10.6], [2.244, 0.012, 5.475], [4.7, 4.878, 4.556], [2.534, 8.72, 6.359], [1.745, 10.986, 1.681], [6.204, 1.503, 6.068], [8.034, 3.988, 1.318], [4.146, 0.144, 0.807], [11.234, 3.766, 4.232], [6.136, 1.116, 9.042], [6.807, 10.431, 4.436], [1.472, 5.782, 5.217], [1.706, 3.098, 6.145], [10.883, 4.013, 7.905], [9.33, 8.148, 4.287], [6.708, 11.252, 1.839], [0.445, 7.185, 10.187], [5.247, 10.344, 6.779], [6.611, 1.653, 3.53], [8.451, 6.973, 1.367], [8.087, 0.068, 7.931], [1.359, 4.371, 10.165], [8.941, 6.441, 10.328], [3.063, 4.994, 0.921], [5.566, 2.402, 0.529], [6.915, 6.597, 3.744], [5.844, 5.46, 1.632], [3.711, 6.607, 3.033], [2.455, 4.069, 3.435], [2.196, 7.604, 0.877], [3.939, 0.717, 3.375], [8.161, 9.408, 6.606], [1.84, 10.616, 7.942], [0.178, 7.143, 3.36], [11.047, 11.211, 6.943], [5.116, 7.559, 5.43], [10.137, 1.492, 8.816], [9.41, 5.353, 3.358], [3.549, 1.465, 10.004], [6.174, 5.942, 9.564], [1.135, 1.813, 8.211], [7.095, 4.174, 4.827], [3.392, 5.414, 7.017], [1.624, 10.631, 10.368], [10.107, 5.983, 6.027], [9.333, 7.85, 8.16], [4.104, 2.797, 5.71], [10.299, 10.218, 9.446], [9.022, 1.544, 2.285], [5.944, 5.106, 7.141], [4.85, 3.058, 2.861], [9.356, 10.246, 2.871], [0.942, 1.337, 3.612], [4.354, 3.8, 9.043], [10.641, 8.571, 1.218], [7.729, 6.676, 6.363], [7.052, 3.336, 9.661], [8.495, 1.437, 10.9], [7.515, 9.246, 9.861], [11.085, 8.561, 6.306], [0.028, 5.707, 0.863], [2.219, 2.234, 1.322]], "Ta": [[2.312, 11.153, 3.489], [10.359, 7.011, 0.093], [2.359, 0.673, 0.085], [4.36, 8.679, 6.691], [6.219, 5.957, 5.413], [5.303, 2.461, 10.017], [8.087, 0.22, 3.271], [8.128, 1.768, 8.987], [10.68, 8.855, 3.098], [1.015, 9.98, 6.248], [0.409, 0.117, 9.061]]}}, "run_times": ["melt and quench on the learned potential PET-MAD-S 1.6 (with VASP's single points, to correct its pressure), 6 runs (101 to 102 atoms): 9,878 to 11,920 s each on 4 vCPUs (AMD EPYC).", "r²SCAN+rVV10 relaxation in VASP, 6 runs (101 to 102 atoms): 613 to 3,065 s each on 16 vCPUs (AMD EPYC).", "r²SCAN response to a field in VASP, 4 runs (101 to 102 atoms): 2,484 to 8,393 s each on 16 vCPUs (AMD EPYC, Intel Xeon).", "r²SCAN+rVV10 force constants in VASP, 4 runs (101 to 102 atoms): 636 to 1,177 s each on 16 vCPUs (AMD EPYC, Intel Xeon).", "r²SCAN+rVV10 elastic constants in VASP, 6 runs (101 to 102 atoms): 1,484 to 2,147 s each on 16 vCPUs (AMD EPYC, Intel Xeon).", "HSE06 levels in VASP, 4 runs (101 to 102 atoms): 393 to 419 s each on 16 vCPUs (AMD EPYC, Intel Xeon).", "r²SCAN optical spectrum in VASP, 4 runs (101 to 102 atoms): 950 to 1,275 s each on 16 vCPUs (AMD EPYC, Intel Xeon).", "r²SCAN response to a field in VASP (again, by damped steps, as the Born charges had missed their sum rule) (101 atoms): 5,956 s on 16 vCPUs (AMD EPYC)."]}